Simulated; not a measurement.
{"formula": "Ni2Rh3Ir2", "space_group": "P-1", "property": "magnetic moments under pressure", "method": {"name": "r²SCAN, from cells of slightly less and more volume with the shape and atoms relaxed, at 0 K", "program": "dft", "known_error": "In our tests of r²SCAN on three strongly magnetic metals, the net moment's fall with pressure was within 12% of the measured one in two of them, but three times too small in YFe₂, and in 29 crystals whose d ln m/d ln V was 1 or more, another meta-GGA found no magnetic order in half, and typically differed by a factor of two in the rest."}, "notes": ["The values leave out spin–orbit coupling."], "caution": "The crystal's structure or ground state is in some doubt; see the notes after the results.", "structure": {"cell": {"a": 4.559, "b": 4.558, "c": 4.621, "alpha": 99.61, "beta": 99.8, "gamma": 99.51}, "sites": [["Ni", "2i", 0.14, 0.5727, 0.288], ["Rh", "1a", 0, 0, 0], ["Rh", "2i", 0.4247, 0.7069, 0.8535], ["Ir", "2i", 0.2844, 0.1414, 0.5686]], "relaxed_in": "r²SCAN", "starting_structure": "a calculated one from the Alexandria database"}, "values": {"log_moment_slope_with_log_volume": 11.1, "hydrostatic_bulk_modulus_GPa": 267}, "ground_state": {"method": "r²SCAN", "program": "dft", "energy_above_hull_meV_per_atom": 35, "magnetic_order": "ferromagnetic", "kind_of_order_is_decided_in_this_method": false}, "notes_on_the_results": {"notes": ["With 2% less and more volume (steps of 0.02 in ln V), and the shape and atoms relaxed, in the same magnetic order, the pressure changes by +5.62 and −5.08 GPa, which is a bulk modulus of 267 GPa. Each 1% of volume changes a by 0.36%, b by 0.33% and c by 0.31%, and the angles too.", "The integral of the spin density's size, which is 0.32 μB per atom, changes by −24.26% when squeezed and by +20.15% when stretched, so d ln m/d ln V is 11.10. The net moment changes by −0.479 and +0.400 μB per formula unit.", "The remaining notes are on the crystal's structure and ground state.", "The magnetic order is undecided, since the lowest states are too close to rank with confidence. DFT often gives a metal weak moments that the real one lacks, so this one's may not be real."]}, "run_times": {"this_property": ["r²SCAN relaxation in a fixed cell, 10 runs (7 atoms, 1,134 k-points, spin-polarised): from 29 s (2 steps) to 89 s (4 steps) on 16 vCPUs, summing to 9.4 min."]}}